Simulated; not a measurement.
{"formula": "RbVF3", "space_group": "Pm-3m", "property": "refractive index and optical absorption", "method": {"name": "r²SCAN+U by independent particles, moved to HSE06's gap, without excitons, local fields, phonons or spin–orbit coupling", "program": "dft", "known_error": "We have no test on magnets, and in our tests on 54 other crystals with direct gaps over 1.2 eV, it missed the refractive index measured below the gap by 3% on average."}, "notes": ["In a magnet one shift for all transitions is crude, and those within an ion's own shell, which colour many such crystals, are missing.", "The onsets share the error of HSE06's gap. In our tests on 44 magnetic insulators of 3d metals, HSE06 missed the measured gap, mostly an edge of absorption, by 0.7 eV on average, and was usually too wide.", "The remaining notes are on the crystal's structure and ground state.", "In our tests on five chlorides and bromides, the gap in r²SCAN with a U was up to 1.5 eV too narrow. We have tested no fluoride, whose gap may be several eV too narrow.", "r²SCAN+U can choose the wrong magnetic order, or give one to a crystal that really has none."], "structure": {"cell": {"a": 4.188}, "sites": [["Rb", "1a", 0, 0, 0], ["V", "1b", 0.5, 0.5, 0.5], ["F", "3c", 0, 0.5, 0.5]], "relaxed_in": "r²SCAN+U (U = 1 eV on V)", "starting_structure": "a measured one from the Crystallography Open Database"}, "values": {"refractive_index_at_long_wavelengths": 1.54, "electronic_permittivity": 2.38, "refractive_index_at_589_nm": 1.55, "abbe_number": 70, "onset_of_direct_absorption_at_1_per_μm_eV": 5.76, "onset_above_band_gap_eV": 1.61, "onset_of_direct_absorption_at_10_per_μm_eV": 5.83, "direct_absorption_at_589_nm_per_μm": 0, "efficiency_of_an_ideal_solar_cell_0.5_μm_thick_by_direct_absorption_percent": 0.0}, "ground_state": {"method": "r²SCAN+U", "program": "dft", "energy_above_hull_meV_per_atom": 0, "magnetic_order": "antiferromagnetic"}, "notes_on_the_results": {"notes": ["Every transition is moved up by 0.88 eV, which makes the least direct gap 4.31 eV, as in HSE06. The band gap in HSE06 is 4.15 eV, and without phonons nothing is absorbed between the two.", "The transition across r²SCAN+U's least direct gap is forbidden or nearly so: its Kane energy 2|p|²/m is under 0.01 eV. No transition at that point up to 3.0 eV higher has a mean Kane energy of 1 eV.", "Direct absorption that is under 1 per μm, but can still matter in a thick piece, begins at the least direct gap of 4.31 eV.", "Up to 11 eV, the mean ε₂, smoothed, has peaks of 1.6 at 5.9 eV, 0.23 at 8.1 eV and 1.8 at 10.1 eV."]}, "run_times": {"this_property": ["HSE06 single point (10 atoms, 4×4×4 k-mesh, spin-polarised): 8 s on 16 vCPUs (AMD EPYC).", "r²SCAN+U single point with independent-particle optics, 2 runs (10 atoms, 7×7×7 k-mesh, spin-polarised): 22 s (1 k-point for the optics, 27 empty bands) and 2.8 min (42 empty bands) on 4 vCPUs (AMD EPYC).", "Together these used 15 vCPU-minutes."]}}